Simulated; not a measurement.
{"formula": "Ag5S2F2", "space_group": "C2/m", "property": "optical response and colour of a metal", "method": {"name": "r²SCAN", "program": "dft", "known_error": "In our tests on 21 metals, its reflectance near 633 nm missed the measured one by 4 percentage points in the median, but by 19 to 28 in copper, TiN and AuAl₂, and in an earlier test by 38 in VN."}, "notes": ["The spectrum is that of independent particles, without local fields or spin–orbit coupling. The free electrons' damping isn't calculated, but taken as 0.1 eV. The transitions between bands are smeared by 0.1 eV, and their lifetimes, which would smooth peaks and dips, are left out.", "A reflectance is a flat surface's at normal incidence, and the colour is that of its mirror reflection in daylight. They and ε are means over polarisations. The film is free-standing and has that mean ε, and the sunlight is AM1.5G. The sphere is far smaller than the wavelength, and a value for a range is a mean over photon energy. The dip is the lowest clear local minimum from 390 to 750 nm, and its place is only rough.", "r²SCAN puts the filled d bands of Ag too high, so any transitions from them begin too low, in a true metal by some tenths of an eV.", "The lowest plasmon is taken as the first energy at which ε₁ rises through zero with an ε₂ under 2, or under 5 if that zero is sharp."], "values": {"unscreened_plasma_energy_of_free_electrons_eV": 2.23, "least_unscreened_plasma_energy_over_polarisations_eV": 1.08, "polarisation_of_plasmon_and_onset": "in the direction in which the crystal conducts best", "lowest_plasmon_eV": null, "interband_onset_eV": 0.7, "reflectance_percent": {"450 nm": 23, "550 nm": 17, "633 nm": 14, "650 nm": 15}, "permittivity_at_633_nm": {"ε1": 3.5, "ε2": 1.7}, "dip_in_reflectance": {"wavelength_nm": 620, "reflectance_percent": 14}, "interband_ε2": {"0.5 eV": 10, "0.75 eV": 17, "1 eV": 5.4, "1.25 eV": 2.2, "1.5 eV": 2.7, "2 eV": 1.5, "3 eV": 4.3, "5 eV": 4.9}, "colour_CIELAB": {"L*": 48, "a*": -2, "b*": -11, "C*": 11}, "sunlight_absorbed_by_an_opaque_piece_percent": 72, "daylight_through_a_10_nm_film_percent": 80, "width_of_hyperbolic_range_eV": 0.45, "absorption_of_a_small_sphere_in_water_um2_per_um3": {"400 to 700 nm": 7.8, "700 to 1350 nm": 14}, "mean_interband_ε2_from_800_to_2500_nm": 7.6}, "structure": {"cell": {"a": 9.633, "b": 5.13, "c": 7.315, "beta": 115.98}, "sites": [["Ag", "2a", 0, 0, 0], ["Ag", "4i", 0.1192, 0, 0.4282], ["Ag", "4i", 0.3517, 0, 0.2108], ["S", "4i", 0.1554, 0, 0.8167], ["F", "4i", 0.3752, 0, 0.5623]], "relaxed_in": "r²SCAN", "starting_structure": "a calculated one from the Alexandria database"}, "ground_state": {"method": "r²SCAN", "program": "dft", "energy_above_hull_meV_per_atom": 13, "magnetic_order": "none"}, "notes_on_the_results": {"notes": ["The free electrons' plasma energy is 2.23 eV (3.2 along b, 1.9 at 37° from c and 1.1 at 11° from a). The plasmon is given for light polarised in the direction in which the crystal conducts best. That polarisation's ε₁ first rises through zero at 1.43 eV, but with an ε₂ of 2.4 that is too damped to count as a plasmon. With such a loss a zero counts only if its width is under a fifth of its energy, and this one's width is 0.80 eV. That polarisation has no plasmon up to 23 eV.", "Up to 8 eV, the mean ε₂ of the transitions between bands has local peaks of 17 at 0.8 eV, 3.0 at 1.6 eV and 6.9 at 4.4 eV. For light polarised in the direction in which the crystal conducts best, the ε₂ of the transitions between bands first reaches 1 at 0.70 eV.", "At 633 nm, by axis, ε is 1.7 + 3.4i at 49° from c, 2.7 + 0.71i along b and 6.2 + 0.93i at 23° from a. Depending on the polarisation, the reflectance runs from 7 to 18%, a contrast of 12 points by the unrounded values.", "Between 0.5 and 5 eV, a small sphere of it in water absorbs with its most prominent peak at 1.26 eV, where its cross-section for each volume is 40 μm² per μm³ and ε is −3.6 + 1.5i for the polarisation that absorbs most. The sphere's plasmon needs ε₁ near −3.5 and a small ε₂.", "From 0.85 eV to 1.30 eV the crystal is hyperbolic: ε₁ is negative for one polarisation and positive for another, and in both larger in size than ε₂. The loss matters least at 1.04 eV, where ε is −18 + 8.0i at 37° from c and 5.3 + 2.5i at 11° from a. Its lower end is set by the positive ε₁, and just beyond it ε is 4.5 + 4.7i at 3° from a. Its upper end is set by the negative ε₁, and just beyond it ε is −1.6 + 1.7i at 36° from c."]}, "run_times": {"this_property": ["r²SCAN single point with independent-particle optics (9 atoms, 400 k-points, 200-point k-mesh for the optics, 109 bands, k·p interpolation between the k-points): 87 s on 4 vCPUs (AMD EPYC)."]}}